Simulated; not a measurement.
{"formula": "ScCu4Sn", "space_group": "F-43m", "property": "vacancy", "of": {"defect": "Cu vacancy", "charge": 0}, "method": {"name": "r²SCAN supercell, relaxed in a fixed cell", "program": "dft", "known_error": "In 25 pure metals the vacancy's energy was 0.3 eV from the measured one on average and up to 1.1 eV off; no alloy or metallic compound was checked, and of magnetic compounds only two oxides, whose O vacancies were 0.3 and 0.9 eV too high."}, "notes": ["It is in a supercell of 48 atoms that repeats every 10.0 Å.", "The values leave out spin–orbit coupling."], "caution": "Some of these results are doubtful; see the notes after them.", "structure": {"cell": {"a": 7.041}, "sites": [["Sc", "4a", 0, 0, 0], ["Cu", "16e", 0.6255, 0.6255, 0.6255], ["Sn", "4c", 0.25, 0.25, 0.25]], "relaxed_in": "r²SCAN", "starting_structure": "a calculated one from the Materials Project"}, "values": {"formation_energy_with_its_atom_put_in_its_element_eV": 0.45, "the_same_with_no_atom_moved_eV": 0.5, "element_as": "fcc Cu (space group Fm-3m)", "change_of_net_moment_muB": 0.0}, "ground_state": {"method": "r²SCAN", "program": "dft", "energy_above_hull_meV_per_atom": 98, "magnetic_order": "none"}, "notes_on_the_results": {"notes": ["Relaxing moves the nearest atoms: 6 Cu by 0.05 Å inwards on average; 3 Sc by 0.02 Å inwards on average; 3 Sn by 0.01 Å inwards on average.", "A learned potential (PET-OMat) gave DFT its first guess, and found no other low minimum by pushing the atoms around this vacancy.", "The crystal lies above a mixture that has elemental Cu, so Cu's chemical potential in it may be above the element's, which would raise the energy by as much."]}, "run_times": {"this_property": ["The learned potential PET-OMat, relaxations of a supercell with a vacancy (47 atoms, 1 defect position): 25 s on 16 vCPUs (AMD EPYC).", "r²SCAN relaxation in a fixed cell, 2 runs (3×3×3 k-mesh, 4 steps): 2.3 min (48 atoms) and 3.1 min (47 atoms) on 16 vCPUs (Intel Xeon).", "r²SCAN single point, 3 runs (47 atoms): from 2.2 min (3×3×3 k-mesh, spin-polarised) to 4.0 min (6×6×6 k-mesh) on 16 vCPUs (Intel Xeon), summing to 8.7 min.", "r²SCAN single point, 3 runs: from 5 s (6 atoms, 6×6×6 k-mesh) to 3.3 min (47 atoms, 3×3×3 k-mesh) on 4 vCPUs (Intel Xeon), summing to 3.6 min.", "Together these used 4.1 vCPU-hours.", "Its runs, timed or not, include those on the perfect crystal, but not any shared ones behind its element's energy."]}}